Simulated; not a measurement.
{"formula": "SrGeF", "space_group": "R-3m", "property": "effective masses", "method": {"name": "r²SCAN without spin–orbit coupling or phonons, as the bare bands' conductivity masses, averaged over each edge's carriers at 300 K", "program": "The DFT code and BoltzTraP2 26.3.1", "known_error": "In our tests against HSE06 with spin–orbit coupling, r²SCAN's mean masses were 8% off for the electrons of 12 semiconductors and 13% off for the holes of nine, which were mostly too light."}, "notes": ["A carrier's mass is the harmonic mean over directions.", "The distance to the next band is the least at one k-point, among the states within 0.1 eV of the edge.", "Coordinates of k are in the reciprocal axes of the conventional cell."], "values": {"electron_mass_mₑ": 0.1, "electron_masses_by_direction_mₑ": {"in the ab plane": 0.073, "along c": 0.72}, "electron_density_of_states_mass_mₑ": 0.14, "effective_density_of_conduction_states_at_300_K_per_cm3": 1.4e+18, "conduction_bottom_at": "zone-boundary point k = (0, 0, 1.5)", "distance_to_the_next_conduction_band_eV": 1.27, "hole_mass_mₑ": 1.1, "hole_masses_by_direction_mₑ": {"in the ab plane": 3.0, "along c": 0.51}, "hole_density_of_states_mass_mₑ": 2.8, "effective_density_of_valence_states_at_300_K_per_cm3": 1.2e+20, "valence_top_at": "zone-boundary point k = (0, 0, 1.5)", "distance_to_the_next_valence_band_eV": 0.45}, "structure": {"cell": {"a": 4.085, "c": 25.956}, "sites": [["Sr", "6c", 0, 0, 0.1017], ["Ge", "6c", 0, 0, 0.3528], ["F", "6c", 0, 0, 0.1978]], "relaxed_in": "r²SCAN", "starting_structure": "a calculated one from the Alexandria database"}, "ground_state": {"method": "r²SCAN", "program": "dft", "energy_above_hull_meV_per_atom": 32, "magnetic_order": "none"}, "notes_on_the_results": {"notes": ["The remaining notes are on the crystal's structure and ground state.", "At its size, the gap in r²SCAN is typically 20 to 40% too narrow, by our tests, and can be under half the real one."]}, "run_times": {"this_property": ["r²SCAN single point with band energies, 4 runs (6 atoms, 242 k-points): from 10 s (bands at 50 k-points) to 25 s (bands at 200 k-points) on 4 vCPUs (AMD EPYC), summing to 75 s.", "r²SCAN single point with band energies, 2 runs (6 atoms, 242 k-points, bands at 320 k-points): 9 to 10 s each on 16 vCPUs (AMD EPYC).", "BoltzTraP2, band interpolation and Boltzmann transport (6 atoms, 2 bands, 636 irreducible k-points): 22 s on 4 vCPUs (Intel Xeon).", "Together these used 12 vCPU-minutes."]}}